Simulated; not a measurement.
{"material": "amorphous Ta₂O₅", "defect": "Ge in place of Ta", "method": "These results are calculated by density functional theory, in the hybrid HSE06 unless a key names another functional. The film is modelled by 6 periodic cells, with no surface, which were chosen from 8 for a low energy and a wide gap. First the learned potential PET-MAD-S 1.6 quenched them from the melt at about 70 K/ps, with springs to keep hot anions from pairing. r²SCAN then aged each by keeping whichever of over 100 local disturbances lowered it, and r²SCAN+rVV10 relaxed it to zero stress. Plain r²SCAN then relaxed its atoms once more. Each site is a random Ta atom of a cell. The film only relaxes about the defect, and isn't melted or annealed with it, so an impurity that was there during growth may be bonded otherwise. Our plane-wave PAW DFT code relaxed each charge at fixed volume and spin, first in r²SCAN (500 eV) from distorted starts and from the neighbouring charges' structures, and then in HSE06 (450 eV) from the best of those, at Γ. Spin–orbit coupling and zero-point motion are left out. Charged cells have Kumagai and Oba's correction, and vertical levels that of Gake et al., both in our own code, with the film's dielectric constants from perturbation theory in r²SCAN, at Γ in one to three of its cells.", "known_error": "In our tests, mostly on vacancies, H and main-group guests in oxides and nitrides, a site's thermodynamic level in HSE06 moved by 0.05 eV in VASP at the same structures (root mean square), by 0.2 in a cell four times as large, and by 0.2 with 60% more starts, which moved a mean of six sites by 0.1. Most hardly moved, and a few by 1 eV or more. Those starts moved HSE06's vertical levels by 0.4 eV, and formation energies in both HSE06 and r²SCAN by 0.2, apart from two sites in Si₃N₄. Where we compared them, HSE06's gaps of such cells lay from about 1.5 eV under measured ones (SiO₂ and AlN) to about 1 over (Nb₂O₅), so whether a level near an edge is in a real film's gap isn't settled.", "check_against_measurements": "In HSE06, eleven vertical levels in amorphous oxides were 0.9 eV from measured absorption, photoemission and detrapping energies (root mean square), which misses our bar of 0.6, though an absorption also has the attraction that these leave out. The error in a change was 1.2 eV, against 2.1 for predicting none. HSE06's thermodynamic levels in two silicate glasses failed against redox potentials in melts: under 80% of pairs were in order, and changes were worse than predicting none. A melt compensates each charge and these cells don't, and the errors follow the defect's charge, by about 1 eV for each unit.", "definitions": "A level is the Fermi level at which two relaxed charges are equal in energy, whatever barrier lies between them. A vertical level keeps the atoms of its first charge, and has no attraction between electron and hole. Each method's edges are its own highest filled and lowest empty levels of the same cell with nothing added. They can be tail states, and they and the film's own traps can lie on the miscoordinated atoms that a fast quench leaves. U is the level at which a charge gains an electron less that at which it loses one. It is given only at sites where every carrier is on or beside the defect, and the spin on the Ge changes in both steps with no bond between anions made or broken, so its mean needn't be the difference of the mean levels. A carrier counts as spread if under about half of it lies in a sphere of 15 atoms' volume. So small a cell can't hold a shallow, hydrogen-like state. A state with no unpaired electron is spin-restricted. Each method has its own state of each charge, which is the lowest that it found, except that one with a spread carrier has to be 0.7 eV lower to count, and one with a carrier trapped elsewhere 0.5 eV. Charges that weren't tried can be lower, as the film itself can trap further carriers. A bond is any contact within 0.45 Å of the covalent radii's sum that no third atom bridges at over 80°. Formation energies have the Fermi level at the method's own valence edge, and exchange atoms with Ge and bcc Ta. They leave out what the glass itself gained, where undoing the defect shows a gain. If the Ge held all the change, its formal valence would be the charge plus 5. An atom's spin or share is that in its Voronoi cell.", "charges_tried": ["0", "−1", "−2", "−3"], "site": "5 of 6", "place_angstrom": [2.57, 3.99, 7.44], "bonds_of_the_Ta_that_was_there_in_r2scan": "O at 1.85, O at 1.89, O at 1.91, O at 1.95, O at 1.97 Å", "the_host_cells_atoms_by_number_of_bonds_in_r2scan": {"O": {"2": 46, "3": 28, "4": 1}, "Ta": {"5": 4, "6": 22, "7": 4}}, "structure_before_relaxing_made_from_the_r2scan_host": {"lattice_angstrom": [[11.188, -0.169, 0.145], [-0.169, 11.082, -0.002], [0.145, -0.003, 11.201]], "positions_angstrom": {"O1": [6.1, 0.51, 3.44], "O2": [3.11, 2.19, 7.35], "O3": [4.38, 4.87, 0.02], "O4": [6.13, 5.09, 5.58], "O5": [0.82, 10.47, 2.0], "O6": [4.6, 9.61, 4.82], "O7": [9.09, 10.78, 1.97], "O8": [0.57, 0.98, 8.39], "O9": [0.73, 4.13, 7.54], "O10": [9.71, 7.68, 3.4], "O11": [3.5, 2.63, 1.59], "O12": [9.59, 8.35, 9.29], "O13": [4.01, 9.97, 1.25], "O14": [8.76, 10.92, 9.41], "O15": [4.6, 9.09, 10.07], "O16": [3.33, 5.51, 2.93], "O17": [3.1, 0.1, 9.02], "O18": [5.71, 1.5, 1.23], "O19": [4.59, 2.23, 10.13], "O20": [6.05, 4.83, 8.09], "O21": [6.39, 0.8, 9.21], "O22": [9.71, 0.14, 6.88], "O23": [9.81, 6.3, 5.38], "O24": [10.11, 3.0, 6.06], "O25": [3.86, 6.84, 5.2], "O26": [0.37, 4.98, 4.87], "O27": [10.15, 3.55, 3.37], "O28": [6.95, 10.17, 12.5], "O29": [2.79, 3.98, 9.33], "O30": [-0.03, 6.55, 7.56], "O31": [8.14, 2.35, 8.05], "O32": [9.14, 8.61, 0.85], "O33": [0.93, 9.66, 8.52], "O34": [7.57, 3.11, 5.21], "O35": [7.09, 9.66, 7.77], "O36": [0.01, 6.6, 10.35], "O37": [0.49, 1.55, 3.14], "O38": [0.89, 6.17, 2.88], "O39": [8.79, 1.08, 3.94], "O40": [1.52, 7.44, 5.15], "O41": [5.89, 5.18, 2.36], "O42": [2.36, 9.25, 3.44], "O43": [8.45, 7.59, 7.0], "O44": [1.82, 1.86, 10.88], "O45": [2.09, 7.64, 9.39], "O46": [1.74, 10.23, 5.74], "O47": [2.69, 7.3, 1.06], "O48": [7.92, 6.28, 9.79], "O49": [4.79, 10.83, 7.16], "O50": [7.19, 0.45, 6.14], "O51": [6.9, 3.79, 10.48], "O52": [0.43, 8.21, 1.3], "O53": [1.65, 4.66, 0.56], "O54": [2.71, 4.32, 5.5], "O55": [5.72, 6.98, 11.16], "O56": [10.16, 5.57, 1.59], "O57": [7.99, 1.14, 0.3], "O58": [3.09, 0.8, 3.71], "O59": [7.5, 2.82, 2.52], "O60": [0.53, 1.07, 5.44], "O61": [8.24, 5.35, 3.58], "O62": [7.25, 9.03, 10.39], "O63": [5.06, 3.07, 3.88], "O64": [3.33, 8.65, 7.23], "O65": [7.87, 9.23, 5.02], "O66": [10.68, -0.37, -0.19], "O67": [5.18, 7.85, 2.11], "O68": [5.91, 7.12, 8.54], "O69": [3.61, 5.64, 7.52], "O70": [5.64, 2.48, 7.24], "O71": [10.62, 9.77, 4.23], "O72": [2.04, 9.85, 10.88], "O73": [10.64, 8.9, 6.71], "O74": [8.71, 4.79, 7.34], "O75": [5.92, 7.94, 6.22], "Ta76": [8.67, 10.23, 11.2], "Ta77": [4.54, 1.67, 2.87], "Ta78": [6.48, 2.0, 10.72], "Ta79": [6.83, 4.14, 3.71], "Ta80": [2.9, 3.38, -0.1], "Ta81": [3.0, 8.69, 5.35], "Ta82": [1.21, 0.3, 10.06], "Ta83": [7.77, 7.99, 8.67], "Ta84": [10.18, 5.46, 3.55], "Ta85": [0.65, 6.26, 0.85], "Ta86": [8.11, 0.46, 7.83], "Ta87": [3.06, 9.19, 9.05], "Ta88": [5.53, 8.94, 0.55], "Ta89": [11.35, 10.69, 7.07], "Ta90": [5.21, 6.3, 6.72], "Ta91": [6.24, 5.57, 9.9], "Ta92": [4.51, 6.12, 1.58], "Ta93": [7.18, 3.6, 6.96], "Ta94": [10.26, 9.18, 2.29], "Ta95": [4.57, 1.22, 8.19], "Ta96": [10.3, 2.02, 4.45], "Ta97": [7.61, 0.88, 2.38], "Ta98": [10.47, 4.8, 6.7], "Ta99": [0.14, 7.77, 8.89], "Ta100": [9.44, 8.26, 5.37], "Ta101": [1.36, 0.01, 3.9], "Ta102": [2.2, 5.79, 4.43], "Ta103": [6.16, 9.85, 5.91], "Ta104": [2.3, 9.15, 1.49], "Ge105": [2.57, 3.99, 7.44]}}, "gap_in_hse06_ev": 4.89, "gap_in_r2scan_ev": 3.77, "levels": [{"charges": "0/−1", "above_valence_edge_in_hse06_ev": 1.11, "below_conduction_edge_in_hse06_ev": 3.78, "above_valence_edge_in_r2scan_ev": 0.45, "notes_on_hse06": ["Here the spin changes on the atoms beside the Ge, and hardly on the Ge itself."]}, {"charges": "−1/−2", "above_valence_edge_in_hse06_ev": 4.69, "below_conduction_edge_in_hse06_ev": 0.19, "above_valence_edge_in_r2scan_ev": 3.76, "notes_on_hse06": ["Here a carrier lies mainly on the film's atoms beyond the defect's first neighbours at charge −2, in a trap that the film has anyway or that the defect made."]}, {"charges": "−2/−3", "above_valence_edge_in_hse06_ev": 4.76, "below_conduction_edge_in_hse06_ev": 0.13, "above_valence_edge_in_r2scan_ev": 3.98, "notes_on_hse06": ["Here a carrier lies mainly on the film's atoms beyond the defect's first neighbours at charge −2, in a trap that the film has anyway or that the defect made."]}], "vertical_levels": [{"from_charge": "0", "to_charge": "−1", "above_valence_edge_in_hse06_ev": 2.9, "below_conduction_edge_in_hse06_ev": 1.99}, {"from_charge": "−3", "to_charge": "−2", "above_valence_edge_in_hse06_ev": 1.82, "below_conduction_edge_in_hse06_ev": 3.07}], "states_in_hse06": [{"charge": "0", "unpaired_electrons": 1, "carriers": "on or beside the defect", "lowest_of_the_charges_tried_at_fermi_levels": "below 1.11 eV", "formation_energy_in_r2scan_ev": 6.7, "bonds_of_the_added_Ge": "O at 1.75, O at 1.77, O at 1.78, O at 1.85, O at 1.90 Å", "atoms_with_most_spin": [{"atom": "O69", "spin": 0.52, "from_the_added_atom_angstrom": 1.9, "bonds": "Ge at 1.85, Ta at 2.02 Å"}, {"atom": "O54", "spin": 0.47, "from_the_added_atom_angstrom": 1.9, "bonds": "Ge at 1.90, Ta at 1.97 Å"}], "other_minima": [{"uncorrected_energy_over_this_in_hse06_ev": 0.27, "unpaired_electrons": 1}], "unpaired_electrons_tried_in_either_method": [1], "starts": {"HSE06": 3, "r²SCAN": 9}, "largest_force_ev_per_angstrom": 0.019, "relaxed_positions_of_atoms_that_moved_over_0.15_angstrom": {"O54": [2.83, 4.45, 5.74], "O69": [3.51, 5.53, 7.45]}}, {"charge": "−1", "unpaired_electrons": 0, "lowest_of_the_charges_tried_at_fermi_levels": "above 1.11 eV and below 4.69 eV", "formation_energy_in_r2scan_ev": 7.15, "correction_included_in_hse06_ev": 0.19, "bonds_of_the_added_Ge": "O at 1.78, O at 1.79, O at 1.82, O at 1.84, O at 1.87 Å", "unpaired_electrons_tried_in_either_method": [0], "starts": {"HSE06": 1, "r²SCAN": 7}, "largest_force_ev_per_angstrom": 0.023, "relaxed_positions_of_atoms_that_moved_over_0.15_angstrom": {"O2": [3.17, 2.35, 7.35], "O9": [0.87, 4.18, 7.49]}}, {"charge": "−2", "unpaired_electrons": 1, "carriers": "some trapped elsewhere in the film", "lowest_of_the_charges_tried_at_fermi_levels": "above 4.69 eV and below 4.76 eV", "formation_energy_in_r2scan_ev": 10.91, "correction_included_in_hse06_ev": 0.4, "bonds_of_the_added_Ge": "O at 1.78, O at 1.79, O at 1.82, O at 1.84, O at 1.86 Å", "atoms_with_most_spin": [{"atom": "Ta88", "spin": 0.32, "from_the_added_atom_angstrom": 7.2, "bonds": "O at 1.96, O at 1.97, O at 1.97, O at 2.00, O at 2.04, O at 2.08 Å"}, {"atom": "Ta87", "spin": 0.14, "from_the_added_atom_angstrom": 5.4, "bonds": "O at 1.85, O at 1.86, O at 1.94, O at 1.99, O at 2.18, O at 2.27 Å"}, {"atom": "Ta104", "spin": 0.12, "from_the_added_atom_angstrom": 7.3, "bonds": "O at 1.87, O at 1.96, O at 1.98, O at 2.01, O at 2.07, O at 2.11 Å"}], "unpaired_electrons_tried_in_either_method": [1], "starts": {"HSE06": 2, "r²SCAN": 11}, "largest_force_ev_per_angstrom": 0.032, "relaxed_positions_of_atoms_that_moved_over_0.15_angstrom": {"O2": [3.17, 2.35, 7.36]}}, {"charge": "−3", "unpaired_electrons": 0, "carriers": "on or beside the defect", "lowest_of_the_charges_tried_at_fermi_levels": "above 4.76 eV", "formation_energy_in_r2scan_ev": 14.89, "correction_included_in_hse06_ev": 0.93, "bonds_of_the_added_Ge": "O at 1.88, O at 1.95, O at 1.97, O at 2.01, Ta at 2.89 Å", "other_minima": [{"uncorrected_energy_over_this_in_hse06_ev": 0.32, "unpaired_electrons": 2, "carriers": "some trapped elsewhere in the film"}], "unpaired_electrons_tried_in_either_method": [0, 2], "starts": {"HSE06": 2, "r²SCAN": 18}, "largest_force_ev_per_angstrom": 0.005, "relaxed_positions_of_atoms_that_moved_over_0.15_angstrom": {"O2": [3.14, 2.36, 7.34], "O9": [-0.41, 3.83, 8.77], "O23": [9.76, 6.49, 5.33], "O24": [10.36, 2.81, 6.21], "O26": [0.41, 5.08, 5.03], "O27": [10.18, 3.57, 3.57], "O30": [0.09, 6.41, 7.63], "O54": [2.84, 4.29, 5.41], "Ta80": [2.86, 3.46, -0.25], "Ta84": [10.26, 5.49, 3.77], "Ta95": [4.51, 1.38, 8.08], "Ta98": [10.69, 4.35, 7.34], "Ge105": [2.36, 4.07, 7.34]}}]}